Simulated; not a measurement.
{"formula": "Ba2InGe2", "space_group": "P4/mbm", "property": "electric field gradients and quadrupole couplings", "method": {"name": "r²SCAN", "program": "dft", "known_error": "In our tests on 74 crystals, 83 quadrupole couplings of various elements lay typically 10% from the measured ones, and within 25% four times in five, though small ones can be far off."}, "notes": ["The gradients are for atoms at rest. Vzz is the tensor's principal value of largest size. A coupling is the size of eQVzz/h, for the isotope's tabulated quadrupole moment Q (Stone, IAEA, INDC(NDS)-0833, 2021).", "Spin–orbit coupling is left out, which can move the gradients at and beside In. In our tests it moved some heavy elements' by next to nothing, and Bi's in Bi₂Se₃ by over half."], "caution": "Some of these results are doubtful; see the notes after them.", "structure": {"cell": {"a": 7.74, "c": 5.175}, "sites": [["Ba", "4g", 0.1773, 0.6773, 0], ["In", "2b", 0, 0, 0.5], ["Ge", "4h", 0.3841, 0.8841, 0.5]], "relaxed_in": "r²SCAN", "starting_structure": "a calculated one from the Alexandria database"}, "values": {"sites": {"Ba": {"Vzz_1e21_V_per_m2": -7.73, "asymmetry": 0.7, "isotope": "137Ba", "quadrupole_coupling_size_MHz": 44.1, "highest_NQR_line_MHz": 23.8}, "In": {"Vzz_1e21_V_per_m2": -8.43, "asymmetry": 0.0, "Vzz_axis": "along c", "isotope": "115In", "quadrupole_coupling_size_MHz": 157, "highest_NQR_line_MHz": 26.2}, "Ge": {"Vzz_1e21_V_per_m2": -15.5, "asymmetry": 0.51, "isotope": "73Ge", "quadrupole_coupling_size_MHz": 73.6, "highest_NQR_line_MHz": 12.0}}}, "ground_state": {"method": "r²SCAN", "program": "dft", "energy_above_hull_meV_per_atom": 125, "magnetic_order": "none"}, "notes_on_the_results": {"notes": ["By Löwdin's projections, In's p orbital along the axis of Vzz holds 0.76 electrons, and the two across it 0.57 each on average. These counts move charge from anions to cations, so they compare only between sites with like neighbours, and to about 0.03 electron. In our tests an imbalance of under 0.2 electron followed the gradient poorly.", "At Ba and Ge, a coarser mesh of k-points may change the gradient by up to a quarter, or by 0.04 × 10²¹ V/m² where it is small."]}, "run_times": {"this_property": ["r²SCAN single point with electric field gradients, 2 runs (10 atoms): 15 s (588 k-points) and 22 s (1,296 k-points) on 16 vCPUs (Intel Xeon).", "r²SCAN single point (10 atoms, 300 k-points): 40 s on 4 vCPUs (Intel Xeon).", "Together these used 13 vCPU-minutes."]}}